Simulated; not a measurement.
{"formula": "AmTiSbO6", "space_group": "P312", "property": "electric field gradients and quadrupole couplings", "method": {"name": "r²SCAN", "program": "dft", "known_error": "In our tests on 74 crystals, none a known magnet or with a U, 83 quadrupole couplings lay typically 10% from the measured ones, but small ones can be far off, and in four salts with nearly degenerate d orbitals Fe's Mössbauer splittings were mostly 1.6 to 3 times too large."}, "notes": ["The gradients are for atoms at rest. Vzz is the tensor's principal value of largest size. A coupling is the size of eQVzz/h, for the isotope's tabulated quadrupole moment Q (Stone, IAEA, INDC(NDS)-0833, 2021).", "Spin–orbit coupling is left out, which can move the gradients at and beside Am and Sb. In our tests it moved some heavy elements' by next to nothing, and Bi's in Bi₂Se₃ by over half.", "The remaining notes are on the crystal's structure and ground state.", "Nearly all the compounds of Am from which the hull is built are copies of like elements' compounds, so a missing competing phase is likelier than usual.", "A partly filled 5f shell has several states in r²SCAN, and a calculation can end in one that is up to 0.1 eV per atom above the lowest, with another gap and another ranking of the magnetic orders. In our tests against measurement, r²SCAN bound trivalent americium too weakly, by about 0.8 eV for each Am atom, and tetravalent by 0.4. So it can make americium divalent where it really isn't.", "The ground state's moments on americium are the spins alone, without the orbital moments that spin–orbit coupling brings. In trivalent americium, the usual kind, the orbital moment cancels the spin, so americium may really have no moment.", "r²SCAN puts the filled 5f levels of americium too high and the empty ones too low, so the real gap may be much wider than r²SCAN's, as it was by 1.5 to 2 eV in our tests of three dioxides.", "The ground state's two gaps alone don't show whether spin–orbit coupling has inverted the bands.", "With spin–orbit coupling a gap in r²SCAN is usually too narrow, unless the bands are inverted, so it needn't be nearer the real one than the gap without.", "r²SCAN can choose the wrong magnetic order, or give one to a crystal that really has none."], "caution": "The crystal's structure or ground state is in some doubt; see the notes after the results.", "structure": {"cell": {"a": 5.206, "c": 5.043}, "sites": [["Am", "1a", 0, 0, 0], ["Ti", "1d", "1/3", "2/3", 0.5], ["Sb", "1f", "2/3", "1/3", 0.5], ["O", "6l", 0.0019, 0.3695, 0.2846]], "relaxed_in": "r²SCAN", "starting_structure": "a calculated one, made by putting other elements into a structure from the Materials Project or the Crystallography Open Database, with its cell estimated from like compounds, by learned potentials and a fit to DFT's volumes"}, "values": {"sites": {"Am": {"Vzz_1e21_V_per_m2": null}, "Ti": {"Vzz_1e21_V_per_m2": 1.57, "asymmetry": 0.07, "isotope": "49Ti", "quadrupole_coupling_size_MHz": 9.39, "highest_NQR_line_MHz": 2.01}, "Sb": {"Vzz_1e21_V_per_m2": 2.24, "asymmetry": 0.06, "Vzz_axis": "at 54° to its shortest bond (to O)", "isotope": "121Sb", "quadrupole_coupling_size_MHz": 29.4, "highest_NQR_line_MHz": 8.83}, "O": {"Vzz_1e21_V_per_m2": 6.27, "asymmetry": 0.54, "isotope": "17O", "quadrupole_coupling_size_MHz": 3.88, "highest_NQR_line_MHz": 1.11}}}, "ground_state": {"method": "r²SCAN", "program": "dft", "energy_above_hull_meV_per_atom": 21, "magnetic_order": "ferromagnetic", "kind_of_order_is_decided_in_this_method": false}, "notes_on_the_results": {"notes": ["In 10²¹ V/m², Vzz comes out as +12.3 (asymmetry 0.71) at Am. That isn't given as a value, since the f shell may be partly filled, and this calculation can't be relied on for which of its orbitals are filled.", "By Löwdin's projections, Sb's p orbital along the axis of Vzz holds 0.57 electrons, and the two across it 0.59 each on average. These counts move charge from anions to cations, so they compare only between sites with like neighbours, and to about 0.03 electron. In our tests an imbalance of under 0.2 electron followed the gradient poorly.", "The gradients are those of the magnetic state, whose order, uneven filling of the orbitals or slight distortion can give a site a gradient or an asymmetry that the structure's symmetry forbids. Where it makes a site's atoms differ, the largest is given. Vzz runs from +6.04 to +6.27 at O. An NQR line leaves out the hyperfine field of that order, which would split it.", "The remaining notes are on the crystal's structure and ground state.", "The magnetic order is undecided, since the lowest states are too close to rank with confidence.", "A distortion to a lower symmetry strains the crystal by up to 1.3% and shifts atoms by up to 0.03 Å, which is averaged out in the structure that is given."]}, "run_times": {"this_property": ["r²SCAN single point with electric field gradients (9 atoms, 320 k-points, spin-polarised): 34 s on 16 vCPUs (AMD EPYC).", "r²SCAN single point (9 atoms, 320 k-points, spin-polarised): 31 s on 16 vCPUs (AMD EPYC).", "Together these used 17 vCPU-minutes."]}}